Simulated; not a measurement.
{"series": "the step X–H → bare X + H in a nearby bond, in a cell of charge +1 (X is the site's own atom), at the dangling bonds in a stack of SiO₂ on strained Si₀.₇₅Ge₀.₂₅(110)", "what_changes": "the site", "about": "These values are gathered from the members' own records, and the series may have further members that aren't given here. A pair of members is compared in the methods that have both. The methods disagree on it if two put it in opposite orders, each by more than any stated margin, and it's otherwise too close to tell if one is within that margin. Signs are counted likewise. A percentage is null where the mean size is within the margin. Agreement between methods doesn't show that they're right.", "quantities": [{"quantity": "the reverse barrier, in eV", "methods_and_checks": ["Plane-wave PAW DFT, with waves that fade out about a cutoff of 510 eV and end at 561, the one k-point (¼, ¼, ¼) and 0.01 eV of Gaussian smearing. A learned potential proposed each route, and r²SCAN and HSE06 each relaxed its ends and its elastic band, unless a member's note says otherwise. The other hybrids are single points on HSE06's path, and the other functionals on r²SCAN's. Each member has its own lowest route, so the partner atoms can differ, as well as what the series changes. A route has a start and an end. Each is this route's own local minimum, with the reactants or the products side by side, and their lowest form can lie well under it. Against 10 measured activation energies of H₂'s reaction with dangling bonds and of the H's loss, with zero-point terms, HSE06 was 0.35 eV off on average (16% of their size). That missed our marks, but beat predicting no change between like cases. The others' mean misses were: HISS 0.36 eV (17%), r²SCAN 0.39 eV (18%). At the Si and Ge of a channel, its barriers counted from H₂ in the gas were on average 0.33 eV too low (21%), and its energies to free an H atom 0.48 eV too high (18%). Some of the measured barriers count from H₂ dissolved in the oxide, which could move that first error by 0.1 eV (6%) either way. Those are all in Si, SiGe, SiC or SiO₂, and no other material's, passivant's or step's energy was checked."], "members": [{"member": "a dangling bond on Si, backed by three Si (a centre of the Pb family), at H121, 0.9 Å into the Si₀.₇₅Ge₀.₂₅ from interface 1, strained Si₀.₇₅Ge₀.₂₅(110) under SiO₂", "HSE06": 0.73, "HISS": 0.89, "r²SCAN": 0.69}, {"member": "a dangling bond on Si, backed by three Si (a centre of the Pb family), at H124, 0.7 Å into the Si₀.₇₅Ge₀.₂₅ from interface 2, strained Si₀.₇₅Ge₀.₂₅(110) under SiO₂", "note": "In HSE06 an atom over 5 Å away moves by over 0.4 Å between the ends, so the energies may include a change in the stack itself. In r²SCAN the program warned that an end may lie above its minimum, which would make the barrier from it too low.", "HSE06": 0.68, "HISS": 0.84, "r²SCAN": 0.62}, {"member": "a dangling bond on Si, backed by two O and one Si, at H123, 1.4 Å into the amorphous SiO₂ from interface 1, strained Si₀.₇₅Ge₀.₂₅(110) under SiO₂", "HSE06": 0.49, "HISS": 0.6, "r²SCAN": 0.45}, {"member": "a dangling bond on Si, backed by two Si and one Ge, at H125, 0.8 Å into the Si₀.₇₅Ge₀.₂₅ from interface 2, strained Si₀.₇₅Ge₀.₂₅(110) under SiO₂", "note": "In HSE06 the program warned that an end may lie above its minimum, which would make the barrier from it too low. In HSE06 the path passes a well of at least 1.55 eV, which may come from a detour of the band, and only one of its tops was climbed. In r²SCAN another route's end, with the products placed otherwise, lies 0.05 eV under this one's, so the barrier from there is that much higher.", "HSE06": 0.6, "HISS": 0.75, "r²SCAN": 0.58}], "agreement": {"margin": 0.05, "all methods": {"on_each_member's_sign": {"agree": 4, "disagree": 0}, "on_each_pair's_order": {"agree": 4, "disagree": 0, "too_close_to_tell": 2}}, "HISS against HSE06": {"on_each_member's_sign": {"agree": 4, "disagree": 0}, "on_each_pair's_order": {"agree": 5, "disagree": 0, "too_close_to_tell": 1}, "mean_difference": 0.145, "mean_absolute_difference_as_percent_of_the_mean_size": 23.2, "mean_absolute_difference_in_changes_between_members_as_percent_of_their_mean_size": 20.0}, "r²SCAN against HSE06": {"on_each_member's_sign": {"agree": 4, "disagree": 0}, "on_each_pair's_order": {"agree": 4, "disagree": 0, "too_close_to_tell": 2}, "mean_difference": -0.04, "mean_absolute_difference_as_percent_of_the_mean_size": 6.4, "mean_absolute_difference_in_changes_between_members_as_percent_of_their_mean_size": 15.0}}}, {"quantity": "the top's height over the separated reactants, with the site neutral, any molecule in the gas and any carrier at the band edge of Si₀.₇₅Ge₀.₂₅, in eV", "methods_and_checks": ["Plane-wave PAW DFT, with waves that fade out about a cutoff of 510 eV and end at 561, the one k-point (¼, ¼, ¼) and 0.01 eV of Gaussian smearing. A learned potential proposed each route, and r²SCAN and HSE06 each relaxed its ends and its elastic band, unless a member's note says otherwise. The other hybrids are single points on HSE06's path, and the other functionals on r²SCAN's. Each member has its own lowest route, so the partner atoms can differ, as well as what the series changes. A route has a start and an end. Each is this route's own local minimum, with the reactants or the products side by side, and their lowest form can lie well under it. Against 10 measured activation energies of H₂'s reaction with dangling bonds and of the H's loss, with zero-point terms, HSE06 was 0.35 eV off on average (16% of their size). That missed our marks, but beat predicting no change between like cases. The others' mean misses were: HISS 0.36 eV (17%), r²SCAN 0.39 eV (18%). At the Si and Ge of a channel, its barriers counted from H₂ in the gas were on average 0.33 eV too low (21%), and its energies to free an H atom 0.48 eV too high (18%). Some of the measured barriers count from H₂ dissolved in the oxide, which could move that first error by 0.1 eV (6%) either way. Those are all in Si, SiGe, SiC or SiO₂, and no other material's, passivant's or step's energy was checked."], "members": [{"member": "a dangling bond on Si, backed by three Si (a centre of the Pb family), at H121, 0.9 Å into the Si₀.₇₅Ge₀.₂₅ from interface 1, strained Si₀.₇₅Ge₀.₂₅(110) under SiO₂", "HSE06": 2.73, "HISS": 2.78, "r²SCAN": 2.77}, {"member": "a dangling bond on Si, backed by three Si (a centre of the Pb family), at H124, 0.7 Å into the Si₀.₇₅Ge₀.₂₅ from interface 2, strained Si₀.₇₅Ge₀.₂₅(110) under SiO₂", "note": "In HSE06 an atom over 5 Å away moves by over 0.4 Å between the ends, so the energies may include a change in the stack itself. In r²SCAN the program warned that an end may lie above its minimum, which would make the barrier from it too low.", "HSE06": 2.56, "HISS": 2.63, "r²SCAN": 2.62}, {"member": "a dangling bond on Si, backed by two O and one Si, at H123, 1.4 Å into the amorphous SiO₂ from interface 1, strained Si₀.₇₅Ge₀.₂₅(110) under SiO₂", "HSE06": 2.97, "HISS": 3.04, "r²SCAN": 3.08}, {"member": "a dangling bond on Si, backed by two Si and one Ge, at H125, 0.8 Å into the Si₀.₇₅Ge₀.₂₅ from interface 2, strained Si₀.₇₅Ge₀.₂₅(110) under SiO₂", "note": "In HSE06 the program warned that an end may lie above its minimum, which would make the barrier from it too low. In HSE06 the path passes a well of at least 1.55 eV, which may come from a detour of the band, and only one of its tops was climbed. In r²SCAN another route's end, with the products placed otherwise, lies 0.05 eV under this one's, so the barrier from there is that much higher.", "HSE06": 2.46, "HISS": 2.52, "r²SCAN": 2.55}], "agreement": {"margin": 0.05, "all methods": {"on_each_member's_sign": {"agree": 4, "disagree": 0}, "on_each_pair's_order": {"agree": 6, "disagree": 0}}, "HISS against HSE06": {"on_each_member's_sign": {"agree": 4, "disagree": 0}, "on_each_pair's_order": {"agree": 6, "disagree": 0}, "mean_difference": 0.0625, "mean_absolute_difference_as_percent_of_the_mean_size": 2.3, "mean_absolute_difference_in_changes_between_members_as_percent_of_their_mean_size": 4.1}, "r²SCAN against HSE06": {"on_each_member's_sign": {"agree": 4, "disagree": 0}, "on_each_pair's_order": {"agree": 6, "disagree": 0}, "mean_difference": 0.075, "mean_absolute_difference_as_percent_of_the_mean_size": 2.8, "mean_absolute_difference_in_changes_between_members_as_percent_of_their_mean_size": 14.1}}}]}